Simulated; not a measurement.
{"material": "amorphous Mg₃₉Al₃₇Hf₂₄ oxide", "family": "amorphous high-κ oxides", "design": {"base": "Al", "second": "Mg", "second_percent": 39, "third": "Hf", "third_percent": 24, "fourth": null, "fourth_percent": 0, "nitrogen": 0}, "nominal_atomic_percent": {"Al": 15.26, "Hf": 9.9, "Mg": 16.08, "O": 58.76}, "method": "One cell of this glass, which learned potentials quenched from the melt and DFT then relaxed. One cell's values scatter about the glass's. Springs kept the hot anions from pairing. So fast a quench leaves more disorder than a real glass has, and the composition may really crystallise or unmix. VASP then calculated the cells in r²SCAN+rVV10 at one k-point, without spin. A cell counts as relaxed if no force is over 0.15 eV/Å. A learned potential proposes how the ions follow a strain or a field, and directions in which it slides are pinned. That can leave one cell's modulus a fifth too high. The moduli are Voigt's averages, an upper bound. Neighbours are counted within 1.32 times the cation's usual distance to its three nearest anions, and their means are over the cations. The mean bond length averages each kind of bond's median. The formation energy is from the elements' crystals and molecules, whose runs had their own cutoff and k-meshes, with no correction. The electrons' responses are plain r²SCAN's. The spectrum is of independent electrons on a finer mesh, with the empty bands raised by HSE06's shift. Tauc's line is fitted where α is 30,000 to 200,000 per cm, and no gap is given where it ends well below the cells' lowest transitions. The index is at 633 nm, from ε∞ in a finite field, with that spectrum's dispersion.", "check_against_measurements": {"summary": "Against measurements on dense films and bulk glasses of oxides and oxynitrides, this method's mean error, and its root-mean-square error in a change, were: density 1% low and 5% (45 cases); Young's modulus 18% low and 21% (29 cases); index 1% high and 3% (34 cases); dielectric constant κ 3% low and 37% (76 cases); Tauc gap 13% low and 23% (31 cases, and 1 with no value). Over amorphous materials of all sorts, they were 1% high and 2% for 50 bond lengths, and 1% high and 13% for 53 coordination numbers. No formation energy or thermal conductivity was compared.", "properties": {"density": {"bar": "met", "least_change_taken_as_resolved": "12%"}, "Young's modulus": {"bar": "missed, with an error in a change of 21% (23% among films), against a bar of 11% and 64% for predicting no change", "least_change_taken_as_resolved": "26%"}, "refractive index": {"bar": "missed, with an error in a change of 4.1% among films, against a bar of 3.5% and 19% for predicting no change", "least_change_taken_as_resolved": "7%"}, "dielectric constant κ": {"bar": "missed, with an error in a change of 37% (45% among films), against a bar of 15% and 90% for predicting no change", "least_change_taken_as_resolved": "57%"}, "Tauc gap": {"bar": "missed, with an error in a change of 23%, against a bar of 9% and 39% for predicting no change", "least_change_taken_as_resolved": "26%"}, "mean bond length": {"bar": "missed, with an error in a change of 2.7% among films, against a bar of 2% and 22% for predicting no change", "least_change_taken_as_resolved": "4%"}, "mean coordination number": {"bar": "missed, with an error in a change of 13% (15% among films), against a bar of 10% and 69% for predicting no change", "least_change_taken_as_resolved": "17%"}}}, "atoms_in_the_cell": {"Al": 16, "Hf": 10, "Mg": 17, "O": 61}, "density_g_per_cm3": 5.04, "youngs_modulus_gpa": 129.567, "mean_coordination": 5.047, "mean_bond_length_angstrom": 1.974, "formation_energy_ev_per_atom": -3.241, "bulk_modulus_gpa": 111.758, "shear_modulus_gpa": 49.575, "failures": [], "structure_from_the_learned_potential": {"cubic_cell_side_angstrom": 10.594, "positions_angstrom": {"Al": [[4.421, 0.4, 1.371], [1.71, 7.222, 0.861], [4.524, 9.278, 9.455], [6.439, 2.727, 4.18], [9.43, 0.396, 0.768], [7.486, 9.846, 7.852], [9.496, 7.902, 0.472], [9.681, 5.621, 2.476], [3.062, 3.707, 8.18], [0.428, 2.482, 10.265], [6.45, 3.086, 1.248], [8.285, 1.645, 5.98], [10.304, 0.548, 7.829], [0.356, 0.227, 4.755], [1.644, 4.402, 1.112], [3.755, 3.488, 5.177]], "Hf": [[8.086, 2.43, 8.943], [2.924, 6.716, 8.402], [8.122, 7.066, 8.111], [3.95, 5.17, 2.816], [4.159, 8.258, 2.777], [7.072, 6.985, 2.682], [7.016, 9.836, 0.194], [4.04, 0.153, 4.801], [2.572, 0.833, 7.908], [5.76, 5.008, 7.537]], "Mg": [[3.202, 6.855, 5.344], [2.081, 1.631, 2.932], [8.714, 4.904, 5.197], [3.771, 2.714, 0.244], [1.707, 10.065, 0.187], [1.18, 8.512, 3.292], [0.321, 8.732, 6.668], [0.257, 3.543, 7.574], [8.933, 4.931, 10.529], [7.352, 10.509, 3.648], [0.602, 6.043, 6.762], [8.72, 8.097, 5.131], [5.828, 7.626, 5.587], [5.421, 1.547, 7.763], [0.907, 3.796, 4.52], [9.388, 2.447, 3.011], [5.204, 5.965, 10.435]], "O": [[0.467, 1.87, 4.031], [7.274, 0.925, 7.246], [0.698, 0.979, 9.26], [7.669, 3.163, 5.357], [10.326, 9.517, 0.463], [1.626, 7.43, 9.746], [4.692, 10.257, 2.901], [4.344, 3.584, 6.794], [9.51, 2.02, 7.267], [1.932, 3.364, 10.318], [5.056, 4.245, 1.211], [9.869, 3.46, 9.309], [5.066, 3.798, 4.01], [2.704, 5.794, 1.114], [2.437, 8.699, 1.548], [8.024, 0.155, 1.784], [9.661, 7.192, 6.772], [5.975, 1.076, 4.63], [7.736, 8.72, 9.304], [7.307, 5.806, 6.516], [1.892, 2.608, 7.312], [8.731, 6.517, 3.888], [9.885, 4.255, 3.53], [3.186, 1.959, 4.603], [1.795, 5.043, 7.978], [8.373, 0.665, 9.895], [10.429, 4.505, 6.031], [6.493, 3.186, 8.161], [9.339, 9.767, 7.596], [4.516, 6.494, 6.777], [1.913, 7.501, 6.75], [4.117, 4.968, 9.02], [4.226, 8.679, 4.87], [0.075, 7.222, 1.786], [2.812, 0.995, 1.138], [3.815, 2.132, 8.925], [2.689, 7.049, 3.435], [6.765, 5.852, 9.102], [7.354, 2.734, 2.703], [5.313, 6.5, 3.894], [5.198, 6.965, 1.579], [5.023, 9.527, 0.577], [4.122, 0.363, 6.798], [2.017, 10.311, 3.94], [2.472, 3.602, 2.432], [5.489, 1.641, 0.812], [10.569, 4.752, 1.086], [2.935, 9.948, 9.244], [7.646, 3.378, 0.027], [10.465, 9.039, 4.701], [7.849, 8.231, 1.202], [8.109, 5.631, 1.601], [2.733, 4.843, 4.746], [7.169, 8.474, 6.773], [8.938, 0.643, 4.708], [5.883, 10.279, 8.894], [7.077, 8.588, 3.966], [9.357, 6.721, 9.75], [4.49, 7.576, 9.353], [10.366, 1.796, 1.171], [0.971, 0.103, 6.62]]}}, "structure_relaxed_by_dft": {"cubic_cell_side_angstrom": 10.591, "positions_angstrom": {"Al": [[4.41, 0.398, 1.363], [1.701, 7.23, 0.845], [4.524, 9.275, 9.457], [6.439, 2.728, 4.178], [9.415, 0.394, 0.775], [7.493, 9.846, 7.874], [9.475, 7.899, 0.464], [9.683, 5.62, 2.47], [3.068, 3.707, 8.175], [0.423, 2.481, 10.266], [6.452, 3.082, 1.242], [8.279, 1.636, 5.982], [10.306, 0.547, 7.827], [0.356, 0.225, 4.759], [1.647, 4.404, 1.102], [3.749, 3.494, 5.165]], "Hf": [[8.088, 2.417, 8.929], [2.935, 6.719, 8.39], [8.125, 7.067, 8.112], [3.963, 5.18, 2.793], [4.153, 8.27, 2.769], [7.07, 6.972, 2.693], [7.004, 9.828, 0.208], [4.027, 0.155, 4.797], [2.576, 0.836, 7.91], [5.766, 5.009, 7.528]], "Mg": [[3.209, 6.853, 5.333], [2.078, 1.639, 2.922], [8.714, 4.901, 5.193], [3.763, 2.718, 0.248], [1.697, 10.06, 0.182], [1.183, 8.517, 3.283], [0.328, 8.73, 6.668], [0.265, 3.54, 7.583], [8.922, 4.914, 10.529], [7.347, 10.5, 3.662], [0.603, 6.042, 6.768], [8.721, 8.101, 5.132], [5.827, 7.637, 5.585], [5.418, 1.548, 7.761], [0.894, 3.781, 4.554], [9.398, 2.475, 2.98], [5.215, 5.962, 10.426]], "O": [[0.456, 1.864, 4.017], [7.276, 0.925, 7.261], [0.698, 0.976, 9.261], [7.675, 3.156, 5.355], [10.311, 9.514, 0.474], [1.631, 7.46, 9.729], [4.686, 10.273, 2.901], [4.34, 3.6, 6.783], [9.513, 2.016, 7.264], [1.927, 3.363, 10.304], [5.069, 4.25, 1.197], [9.86, 3.455, 9.304], [5.062, 3.793, 3.997], [2.694, 5.804, 1.106], [2.426, 8.706, 1.546], [8.008, 0.145, 1.79], [9.664, 7.194, 6.767], [5.974, 1.08, 4.641], [7.76, 8.722, 9.322], [7.322, 5.8, 6.511], [1.896, 2.61, 7.302], [8.728, 6.519, 3.888], [9.899, 4.267, 3.537], [3.178, 1.963, 4.596], [1.8, 5.044, 7.982], [8.365, 0.662, 9.899], [10.414, 4.506, 6.052], [6.493, 3.19, 8.15], [9.338, 9.765, 7.596], [4.519, 6.503, 6.772], [1.916, 7.5, 6.738], [4.121, 4.973, 9.014], [4.22, 8.675, 4.861], [0.065, 7.216, 1.777], [2.801, 0.991, 1.13], [3.818, 2.139, 8.921], [2.688, 7.051, 3.426], [6.763, 5.856, 9.096], [7.359, 2.742, 2.701], [5.317, 6.486, 3.904], [5.171, 6.943, 1.589], [5.014, 9.508, 0.592], [4.122, 0.355, 6.795], [2.022, 10.309, 3.943], [2.508, 3.59, 2.394], [5.483, 1.639, 0.813], [10.561, 4.734, 1.085], [2.942, 9.956, 9.25], [7.649, 3.358, 0.02], [10.472, 9.029, 4.698], [7.833, 8.214, 1.211], [8.101, 5.617, 1.608], [2.719, 4.845, 4.738], [7.162, 8.474, 6.793], [8.938, 0.614, 4.73], [5.888, 10.279, 8.913], [7.06, 8.58, 3.978], [9.349, 6.705, 9.747], [4.503, 7.574, 9.35], [10.352, 1.793, 1.171], [0.978, 0.108, 6.617]]}}, "run_times": ["melt and quench on the learned potential PET-MAD-S 1.6 (with VASP's single points, to correct its pressure), 6 runs (97 to 104 atoms): 6,659 to 6,924 s each on 4 vCPUs (AMD EPYC).", "r²SCAN+rVV10 relaxation in VASP, 6 runs (97 to 104 atoms): 244 to 575 s each on 16 vCPUs (AMD EPYC, Intel Xeon).", "r²SCAN response to a field in VASP, 4 runs (97 to 104 atoms): 552 to 1,332 s each on 16 vCPUs (AMD EPYC, Intel Xeon).", "r²SCAN+rVV10 force constants in VASP, 4 runs (97 to 104 atoms): 451 to 988 s each on 16 vCPUs (AMD EPYC, Intel Xeon).", "r²SCAN+rVV10 elastic constants in VASP, 6 runs (97 to 104 atoms): 714 to 1,329 s each on 16 vCPUs (AMD EPYC, Intel Xeon).", "HSE06 levels in VASP, 4 runs (97 to 104 atoms): 93 to 226 s each on 16 vCPUs (Intel Xeon).", "r²SCAN optical spectrum in VASP, 4 runs (97 to 104 atoms): 377 to 817 s each on 16 vCPUs (AMD EPYC, Intel Xeon)."]}